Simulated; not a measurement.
{"formula": "Cu3MnO6", "space_group": "Cmmm", "property": "relaxed structure and formation energy", "method": {"name": "r²SCAN+U (U = 3 eV on Cu and 1.7 eV on Mn)", "program": "dft", "known_error": "On oxides, oxysalts and halides of mono- and divalent Cu in our tests, each left out of the fit of its elements' energies, it missed measured formation enthalpies by 0.02 eV per atom on average. Its competing phases and elements may have used any of our builds. Put on one zero, their energies agreed within 0.13 meV per atom in nine of ten, but about one magnetic run in fifty ended in another state."}, "notes": ["A learned potential took the relaxation's first steps, and DFT finished it. No distortion of lower symmetry was looked for, except any that an order of spins or orbitals brings, so the crystal may be unstable against one.", "The hull is built from a list of measured and predicted phases of these elements, in the same method. Most of those were relaxed by a learned potential and then loosely by DFT, which in a few left the potential's cell as it was.", "The energies of the metals with a U, and of O₂, F₂ and Cl₂, each have a shift that is fitted to measured formation enthalpies.", "The states at the Fermi level are averaged over about 0.1 eV.", "A label such as Cu1 counts that element's sites, in the structure's order.", "The formation energy is relative to Cu's fitted energy, Mn's fitted energy and O₂'s fitted energy.", "Our list of phases has no other structure of this formula, so none was compared.", "r²SCAN+U can choose the wrong magnetic order, or give one to a crystal that really has none."], "caution": "Some of these results are doubtful; see the notes after them.", "values": {"formation_energy_eV_per_atom": -0.876, "energy_above_hull_meV_per_atom": 162, "band_gap_eV": 0.0, "states_at_fermi_level_per_eV_per_atom": 0.19, "unenhanced_sommerfeld_coefficient_mJ_per_K2_per_mol_of_atoms": 0.45, "density_g_per_cm3": 5.72, "volume_Å3_per_atom": 9.91, "magnetic_order": "ferrimagnetic", "kind_of_order_is_decided_in_this_method": false, "net_moment_μB_per_formula_unit": 0.1, "dimensions_of_bonding": 3, "is_polar": false, "nearest_neighbours_Å": {"Cu–O": 1.8, "Mn–O": 1.96}, "neighbours": {"Cu1": "4 O at 1.80 Å [CuO₄ square, angles 85 to 95°]", "Cu2": "6 O (4 at 1.94 and 2 at 2.07 Å) [CuO₆ octahedron, angles 80 to 100°]", "Mn": "8 O (4 at 1.96 and 4 at 2.46 Å)", "O1": "2 Mn at 1.96 Å and 2 Cu at 2.07 Å", "O2": "3 Cu (1 at 1.80 and 2 at 1.94 Å) and 1 Mn at 2.46 Å"}, "shortest_distances_of_other_pairs_Å": {"Cu–Cu": 2.97, "Mn–Mn": 2.97, "Cu–Mn": 3.32}, "lowest_mixture_of_other_formulas": [{"formula": "CuO", "space_group": "C2/c", "share_of_atoms": 0.6, "formation_energy_eV_per_atom": -0.813, "structure_is_from": "the Materials Project"}, {"formula": "MnO2", "space_group": "P4_2/mnm", "share_of_atoms": 0.3, "formation_energy_eV_per_atom": -1.836, "structure_is_from": "the Materials Project"}, {"formula": "O2", "share_of_atoms": 0.1}], "energy_above_that_mixture_meV_per_atom": 162}, "structure": {"cell": {"a": 6.947, "b": 9.611, "c": 2.968}, "sites": [["Cu", "2a", 0, 0, 0], ["Cu", "4f", 0.25, 0.25, 0.5], ["Mn", "2b", 0.5, 0, 0], ["O", "4j", 0, 0.3665, 0.5], ["O", "8p", 0.1917, 0.1267, 0]], "relaxed_in": "r²SCAN+U (U = 3 eV on Cu and 1.7 eV on Mn)", "before_relaxation": {"source": "a calculated one from the Alexandria database", "space_group": "Cmmm", "cell": {"a": 7.172, "b": 9.635, "c": 2.994}, "sites": [["Cu", "2a", 0, 0, 0], ["Cu", "4f", 0.25, 0.25, 0.5], ["Mn", "2b", 0.5, 0, 0], ["O", "4j", 0, 0.3654, 0.5], ["O", "8p", 0.191, 0.1287, 0]]}}, "notes_on_the_results": {"notes": ["Through its 4 O, Cu1 shares edges with 2 Mn, and corners with 8 Cu (Cu–O–Cu 124°). Through its 6 O, Cu2 shares edges with 2 Cu and 4 Mn, and corners with 6 Cu (Cu–O–Cu 114 to 124°). Through its 8 O, Mn shares edges with 10 Cu and 2 Mn.", "The relaxed crystal is itself among the listed phases, one from Alexandria.", "Occupations of the d shells' natural orbitals, out of 1 for each spin, with U = 3 eV on Cu and 1.7 eV on Mn: Cu1, majority 0.99 × 2, 0.98, 0.97, 0.68 and minority 0.99 × 3, 0.97, 0.64; Cu2, majority 1.00 × 2, 0.99 × 2, 0.98 and minority 0.99 × 3, 0.63, 0.53; Mn, majority 0.99, 0.98 × 2, 0.94, 0.53 and minority 0.24, 0.12, 0.08, 0.07, 0.06.", "The electrons with a U may settle in several states, and this is the lowest that a search found in this cell.", "It has no gap, as the valence and conduction bands overlap, by at least 0.48 eV.", "The crystal comes out as a metal with its U, which suits insulators: a U favours moments, and an order of charges or orbitals that would open a gap can be missed."]}, "run_times": {"relaxation_and_ground_state": ["The learned potential PET-OMat, first guess at the structure, which DFT may not use (10 atoms): 7 s on 4 vCPUs (Intel Xeon).", "r²SCAN+U single point, 23 runs (spin-polarised): from 7 s (10 atoms, 64 k-points, light settings) to 36 s (20 atoms, 90 k-points, light settings) on 4 vCPUs (AMD EPYC), summing to 5.5 min.", "r²SCAN+U single point, 4 runs (spin-polarised): from 9 s (20 atoms, 5×5×5 k-mesh, light settings) to 16 s (10 atoms, 882 k-points) on 16 vCPUs (AMD EPYC), summing to 50 s.", "r²SCAN+U search for the lowest filling of the orbitals, 2 runs (10 atoms, 45 k-points, spin-polarised, light settings): 9 to 43 s each on 4 vCPUs (AMD EPYC).", "r²SCAN+U relaxation, 2 runs (10 atoms, 384 k-points, spin-polarised, 6 steps): 14 to 19 s each on 16 vCPUs (AMD EPYC).", "r²SCAN+U single point with band energies, 6 runs (10 atoms, 882 k-points, spin-polarised): from 12 s (bands at 16 k-points) to 28 s (bands at 588 k-points) on 16 vCPUs (AMD EPYC), summing to 1.9 min.", "Together these used 78 vCPU-minutes."]}}